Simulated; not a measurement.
{"formula": "FrAuSiS3", "space_group": "C2/m", "property": "Mössbauer parameters", "of": {"nucleus": "197Au"}, "method": {"name": "r²SCAN+rVV10", "program": "dft", "known_error": "Those of linear gold(I) were 11 to 38% too small, and those of square-planar gold(III) up to 1.9 mm/s off, most of all where the measured one is near zero."}, "notes": ["Spin–orbit coupling is left out, which can move the gradients at and beside Au. In our tests it moved some heavy elements' by next to nothing, and Bi's in Bi₂Se₃ by over half.", "The line was fitted to shifts from −1.47 to +2.45 mm/s, so one outside that range may be further off.", "The remaining notes are on the crystal's structure and ground state.", "Nearly all the compounds of Fr from which the hull is built are copies of like elements' compounds, so a missing competing phase is likelier than usual.", "The gap in r²SCAN+rVV10 is typically 20 to 30% too narrow, by our tests."], "structure": {"cell": {"a": 13.048, "b": 7.252, "c": 7.955, "beta": 114.25}, "sites": [["Fr", "4i", 0.1639, 0, 0.7633], ["Au", "4g", 0, 0.2617, 0], ["Si", "4i", 0.439, 0, 0.6139], ["S", "4i", 0.3816, 0, 0.3156], ["S", "8j", 0.113, 0.2505, 0.3109]], "relaxed_in": "r²SCAN+rVV10", "starting_structure": "a guess, made by putting other elements into another crystal's structure, with its cell estimated from like compounds, by learned potentials and a fit to DFT's volumes"}, "values": {"sites": {"Au": {"isomer_shift_mm_per_s": null, "quadrupole_splitting_mm_per_s": -6.16, "Vzz_1e21_V_per_m2": -58.1, "asymmetry": 0.02, "Vzz_axis": "towards a neighbouring S"}}}, "ground_state": {"method": "r²SCAN+rVV10", "program": "dft", "energy_above_hull_meV_per_atom": 0, "magnetic_order": "none"}, "notes_on_the_results": {"notes": ["The parameters are for atoms at rest. Velocities are for the γ ray of 77.3 keV. The splitting has the sign of eQVzz, for the ground level's tabulated quadrupole moment Q of +547 mb (Stone, IAEA, INDC(NDS)-0833, 2021).", "At Au the isomer shift comes out as +2.97 mm/s.", "By Löwdin's projections in the DFT code, Au's d orbitals hold 9.69 electrons, and dxy + dx²−y² − (dxz + dyz)/2 − dz² is +0.25, with z along the axis of Vzz. These counts move charge from anions to cations, so they compare only between sites with like neighbours, and to about 0.03 electron. A positive imbalance makes Vzz more positive, but uneven p orbitals, which aren't counted, often outweigh it.", "The isomer shift is against a source in Pt, from the density at the nucleus by a straight line that is fitted to the measured shifts of 12 sites. It misses those by nearly a fifth of their range, so the shift isn't given as a value."]}, "run_times": {"this_property": ["r²SCAN+rVV10 single point with electric field gradients (12 atoms, 120 k-points): 39 s on 4 vCPUs (Intel Xeon).", "r²SCAN+rVV10 single point (12 atoms, 120 k-points): 10 s on 16 vCPUs (AMD EPYC).", "Together these used 5.3 vCPU-minutes."]}}